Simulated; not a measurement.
{"formula": "C14H14BrNO", "space_group": "P-1", "property": "orbital make-up of the electronic states", "method": {"name": "r²SCAN+rVV10, with Löwdin's projections of the states", "program": "our DFT code", "known_error": "In our tests on 61 crystals, our DFT code and VASP agreed within 0.05 eV on a centre and 1 point on a share nine times in ten, but another choice of orbitals often changes a share by 10 to 60% of itself, and typically moves a centre by 0.1 eV, or by 0.3 for an early metal's d and 0.7 for a metal's p."}, "notes": ["Our DFT code projects the states on free atoms' orbitals, made orthogonal by Löwdin's method, and our own script averages over energy, so counts and shares are approximate.", "A shell's centre is the mean energy of the middle 80% of its filled states, over all its element's atoms, and its marks are the means around their 10% and 90% points. Its count includes its share of the bonds, so a formally empty shell has one too.", "Energies are from the valence-band top, and states are counted down to −12 eV. A shell may have gaps between its marks, so its centre is a mean and needn't be a level. Weight in a distant band can pull a mark far out, and the centre too.", "The shares of the highest filled and the lowest empty state are means over any states that are degenerate with them. Those within 0.3 eV can differ, since a flatter band nearby can outweigh that state.", "The rest of the states lies in shells that aren't named, such as most elements' outer s, or in no orbital, as between the atoms.", "These states are calculated without spin–orbit coupling, which would split Br 4p.", "The remaining notes are on the crystal's structure and ground state.", "In a crystal of molecules, the gap in r²SCAN+rVV10 was typically 35 to 45% narrower than by G₀W₀ in our tests."], "caution": "Some of these results are doubtful; see the notes after them.", "structure": {"cell": {"a": 7.983, "b": 8.804, "c": 9.576, "alpha": 66.94, "beta": 74.68, "gamma": 79.09}, "sites": [["C", "2i", 0.0035, 0.2121, 0.1713], ["C", "2i", -0.0071, 0.5986, 0.7041], ["C", "2i", 0.0608, 0.3494, 0.167], ["C", "2i", 0.1004, 0.691, 0.5738], ["C", "2i", 0.1573, 1.0215, 0.6956], ["C", "2i", 0.1598, 0.8365, 0.566], ["C", "2i", 0.2589, 0.1248, 0.5648], ["C", "2i", 0.2669, 0.9357, 0.4347], ["C", "2i", 0.3014, 0.2763, 0.5609], ["C", "2i", 0.319, 0.0804, 0.4293], ["C", "2i", 0.4007, 0.3754, 0.429], ["C", "2i", 0.428, 0.1843, 0.2973], ["C", "2i", 0.4706, 0.3286, 0.2965], ["C", "2i", 0.4118, 0.5607, 0.8383], ["H", "2i", 0.054, 0.5124, 0.2891], ["H", "2i", 0.0394, 0.1665, 0.0769], ["H", "2i", 0.1093, 1.0478, 0.8013], ["H", "2i", 0.1498, 0.4169, 0.0633], ["H", "2i", 0.1421, 0.6602, 0.4699], ["H", "2i", 0.2558, 0.3079, 0.6642], ["H", "2i", 0.3059, 0.8979, 0.3346], ["H", "2i", 0.3232, 0.0646, 0.9707], ["H", "2i", 0.3156, 0.5225, 0.799], ["H", "2i", 0.4311, 0.4936, 0.4219], ["H", "2i", 0.3458, 0.6205, 0.9213], ["H", "2i", 0.4668, 0.1852, 0.901], ["H", "2i", 0.4776, 0.1482, 0.1965], ["H", "2i", 0.5129, 0.5538, 0.1034], ["O", "2i", 0.3433, 0.1805, 0.9109], ["N", "2i", 0.1067, 0.8821, 0.6971], ["Br", "2i", 0.2254, 0.8013, 0.1182]], "relaxed_in": "r²SCAN+rVV10", "starting_structure": "a measured one from the Crystallography Open Database"}, "values": {"filled_shells": {"C 2p": {"electrons_per_atom": 2.8, "centre_eV": -5.16, "lower_mark_eV": -9.4, "upper_mark_eV": -1.6}, "H 1s": {"electrons_per_atom": 0.6, "centre_eV": -5.89, "lower_mark_eV": -9.6, "upper_mark_eV": -3.5}, "O 2p": {"electrons_per_atom": 5.0, "centre_eV": -3.59, "lower_mark_eV": -7.3, "upper_mark_eV": -1.3}, "N 2p": {"electrons_per_atom": 2.8, "centre_eV": -7.18, "lower_mark_eV": -11.7, "upper_mark_eV": -3.3}, "Br 4p": {"electrons_per_atom": 5.7, "centre_eV": -0.59, "lower_mark_eV": -0.9, "upper_mark_eV": -0.4}}, "shares_within_0.3_eV_of_the_valence_band_top_percent": {"C 2p": 85, "Br 4p": 11, "H 1s": 1, "N 2p": 1, "O 2p": 1, "the rest": 1}, "shares_within_0.3_eV_of_the_conduction_band_bottom_percent": {"C 2p": 94, "N 2p": 3, "H 1s": 1, "the rest": 3}, "shares_of_the_highest_filled_state_percent": {"C 2p": 92, "Br 4p": 4, "N 2p": 2, "H 1s": 1, "O 2p": 1, "the rest": 1}, "shares_of_the_lowest_empty_state_percent": {"C 2p": 96, "H 1s": 1, "the rest": 3}}, "ground_state": {"method": "r²SCAN+rVV10", "program": "our DFT code", "energy_above_hull_meV_per_atom": 166, "magnetic_order": "none"}, "notes_on_the_results": {"notes": ["What a shell has below the lowest energy that is counted, as in the 2s bands of N, O and F, is left out, so its count can be short. That limit may run through a band here, so the marks and centres of N 2p may depend on it.", "The remaining notes are on the crystal's structure and ground state.", "The crystal's relaxation moved far from the starting structure.", "Its volume ends 7% smaller and its cell's b ends 8% shorter than in the measured structure from which it began. The calculation leaves out thermal and zero-point expansion."]}, "run_times": {"this_property": ["Our DFT code, r²SCAN+rVV10 single point with density of states (62 atoms, 36 k-points, 392-point k-mesh for the density of states): 2.1 min on 16 vCPUs (AMD EPYC)."]}}